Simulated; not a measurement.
{"material": "amorphous AlTaO₄ on InGaSb₂", "family": "amorphous insulators on silicon, germanium and other cubic channels", "design": {"channel": "InGaSb2", "host": "Ta", "guest": "Al", "share": 0.5, "nitrogen": 0}, "what": "band alignment of amorphous AlTaO₄ and InGaSb₂(001), as the mean of 10 stacks", "method": "A stack is periodic, with two abrupt interfaces on InGaSb₂(001), and has no native oxide, interlayer, hydrogen or fixed charge. Both of the channel's faces end in Ga and In. The insulator has just enough extra anions to take the electrons of the faces' cut bonds. The channel is an unstrained, ordered cell of eight atoms, and not a random alloy. The insulator was melted and quenched between the faces by the learned potential PET-MAD, with every mass set to 25 u, under restraints that keep the channel whole, its back bonds free of anions, the anions apart and the film unpolarised. Then r²SCAN relaxed it for up to about eight steps at one k-point, with the channel's inner planes held, and lined up the two sides by the potentials at their atoms. The insulator's edges are medians over 6 cells of the glass alone, which PET-MAD quenched and r²SCAN relaxed. They are from PBE0 with 1/ε∞ of exact exchange, in one snapshot of PET-MAD's zero-point and 300 K vibrations. The channel's edges are HSE06's at r²SCAN's lattice, with the valence edge raised as spin–orbit coupling raises r²SCAN's. The code is our DFT code, but for the channel's lattice and spin–orbit shift and the glass's ε∞, which are VASP's. The optical permittivity is from r²SCAN in VASP.", "check_against_measurements": {"summary": "This method failed its check, against internal photoemission from one group on 12 channels and photoemission from seven groups on silicon. Between channels, a change in the insulator's conduction edge over the channel's valence edge was 0.68 eV off (root mean square), where 0.5 was allowed and predicting no change gives 0.70. A change of insulator was 0.69 eV off for electrons, against 0.64, and 0.87 for holes, against 0.92. Without silica, both were about twice as far off as predicting no change. Against internal photoemission, the conduction edges of insulators other than silica lay 0.5 eV too low on silicon, on average, and 0.5 eV too high on germanium. Barriers for holes were 0.7 eV too high on average, and Al₂O₃'s and HfO₂'s on silicon 0.9 to 2.3 eV too high. Nine of the alloy channels weren't compared, SiGe among them. The channel's gap, which the barrier for electrons subtracts, is unchecked, as are the density, the permittivity and the bonds.", "properties": {}}, "caveats": ["The potential feels no long-range field, and it sets where the ions near the interface end up, and so the interface's dipole. Melting eight pairs again in r²SCAN moved their mean barriers by up to 0.7 eV, and the standard errors leave that out.", "A stack has a gap if r²SCAN gives it over 0.3 eV at its one k-point. The others are averaged in, and the mean is unsound if they are the majority.", "By our own rule, a cell is partly crystallised if its cations' strongest Bragg peak is over half a perfect crystal's. Glassy ones have 0.15 to 0.4 of it, and some lie between.", "The hybrid's gaps of these glasses can miss those of real films by about 2 eV either way. Silica's is 9.9 eV against a measured 8.9 (Afanas'ev and Stesmans, 2000)."], "caution": "Some of these results are doubtful; see the notes after them.", "percent_of_stacks_with_a_gap": 100.0, "channel_gap_ev": 0.12, "values": {"electron_barrier_ev": 2.535, "hole_barrier_ev": 3.706, "insulator_gap_ev": 6.361, "density_g_cm3": 5.26, "optical_permittivity": 3.216}, "standard_errors_of_sampling": {"electron_barrier_ev": 0.15, "hole_barrier_ev": 0.108, "insulator_gap_ev": 0.176, "density_g_cm3": 0.087, "optical_permittivity": 0.061}, "standard_deviation_between_stacks_ev": 0.28, "with_the_glass_edges_from": {"r2scan": {"electron_barrier_ev": 1.746, "hole_barrier_ev": 2.314}, "hse06": {"electron_barrier_ev": 2.128, "hole_barrier_ev": 3.085}, "dielectric_dependent_pbe0_at_rest": {"electron_barrier_ev": 2.679, "hole_barrier_ev": 3.878}}, "partly_crystallised_but_counted_with_the_rest": {"stacks": "0 of 10", "cells_of_the_glass": "0 of 6"}, "definitions": "The barrier for holes is the channel's valence edge less the insulator's, and that for electrons is the insulator's conduction edge less the channel's. By our own rule, the glass's valence edge passes over one filled level for every 20 anions, which in oxides usually puts it 0.2 to 0.7 eV under the highest, and with nitrogen can put it further. Its conduction edge passes over up to as many empty levels that are spread over fewer than ten atoms.", "notes_on_the_results": {"caveats": ["The channel has next to no gap in this calculation, and any that the real one has would lower the barrier for electrons."]}, "run_times": ["r²SCAN and HSE06 on the channel's crystal in our DFT code (8 atoms): 296 s on 16 vCPUs (Intel Xeon).", "melt, quench and vibrations of the glass with PET-MAD, 6 runs (108 atoms): 1,697 to 1,790 s each on 4 vCPUs (AMD EPYC).", "r²SCAN relaxation of the glass in our DFT code, 6 runs (108 atoms): 125 to 575 s each on 16 vCPUs (AMD EPYC).", "levels of the glass in our DFT code, once with HSE06 and twice with dielectric-dependent PBE0, 6 runs (108 atoms): 189 to 618 s each on 16 vCPUs (AMD EPYC, Intel Xeon).", "melt and quench of the insulator on the channel with PET-MAD, 10 runs (274 atoms): 667 to 1,857 s each on 16 vCPUs (AMD EPYC, Intel Xeon).", "r²SCAN relaxation of the stack in our DFT code, 10 runs (274 atoms): 377 to 624 s each on 16 vCPUs (AMD EPYC, Intel Xeon)."]}